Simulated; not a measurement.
{"formula": "Y2ScS3", "space_group": "P-3m1", "property": "electric field gradients and quadrupole couplings", "method": {"name": "r²SCAN", "program": "dft", "known_error": "In our tests on 74 crystals, 83 quadrupole couplings of various elements lay typically 10% from the measured ones, and within 25% four times in five, though small ones can be far off."}, "notes": ["The gradients are for atoms at rest. Vzz is the tensor's principal value of largest size. A coupling is the size of eQVzz/h, for the isotope's tabulated quadrupole moment Q (Stone, IAEA, INDC(NDS)-0833, 2021). A site's number counts its element's sites in the structure's order."], "caution": "Some of these results are doubtful; see the notes after them.", "structure": {"cell": {"a": 3.835, "c": 9.396}, "sites": [["Y", "2d", "1/3", "2/3", 0.3262], ["Sc", "1a", 0, 0, 0], ["S", "1b", 0, 0, 0.5], ["S", "2d", "1/3", "2/3", 0.8473]], "relaxed_in": "r²SCAN", "starting_structure": "a calculated one from the Open Quantum Materials Database"}, "values": {"sites": {"Y": {"Vzz_1e21_V_per_m2": -0.34, "asymmetry": 0.0}, "Sc": {"Vzz_1e21_V_per_m2": 0.15, "asymmetry": 0.0, "Vzz_axis": "along c", "isotope": "45Sc", "quadrupole_coupling_size_MHz": 0.822, "highest_NQR_line_MHz": 0.176}, "S1": {"Vzz_1e21_V_per_m2": 0.59, "asymmetry": 0.0, "isotope": "33S", "quadrupole_coupling_size_MHz": 0.998, "highest_NQR_line_MHz": 0.499}, "S2": {"Vzz_1e21_V_per_m2": -0.34, "asymmetry": 0.0, "isotope": "33S", "quadrupole_coupling_size_MHz": 0.575, "highest_NQR_line_MHz": 0.288}}}, "ground_state": {"method": "r²SCAN", "program": "dft", "energy_above_hull_meV_per_atom": 17, "magnetic_order": "none"}, "notes_on_the_results": {"notes": ["At Sc, a coarser mesh of k-points changes the gradient by 7%.", "At Y, S1 and S2, a coarser mesh of k-points may change the gradient by up to a quarter, or by 0.04 × 10²¹ V/m² where it is small."]}, "run_times": {"this_property": ["r²SCAN single point with electric field gradients (6 atoms, 3,087 k-points): 9 s on 16 vCPUs (AMD EPYC).", "r²SCAN single point with electric field gradients (6 atoms, 2,023 k-points): 25 s on 4 vCPUs (AMD EPYC).", "Together these used 4.1 vCPU-minutes."]}}